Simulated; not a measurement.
{"formula": "Si", "space_group": "Fd-3m", "property": "the optical frequencies, with the atoms that move in each", "method": {"name": "lattice dynamics at Γ, starting from the crystal as relaxed in PBE", "program": "our DFT code", "run_in": "PBE", "as_run": ["Our DFT code calculated the vibrations at Γ by perturbation theory in PBE, for the relaxed crystal."], "in_general": "The harmonic frequencies at the zone centre of the primitive cell are calculated in the ground state's own method and magnetic order, for a metal or an insulator. They leave out the longitudinal shift, anharmonicity and the rest of the zone, so they can't show that a crystal is stable. Against 15 or more crystals' measurements, r²SCAN's and HSE06's highest frequency was typically 2 or 3% off, more if soft. Our DFT code gives the force constants, or VASP the forces on displaced atoms, from which our own scripts take them. The scripts impose the crystal's symmetry and the acoustic sum rule, and find the modes."}, "notes": ["Our DFT code calculated the vibrations at Γ by perturbation theory in PBE, for the relaxed crystal."], "structure": {"origin_choice": 2, "cell": {"a": 5.47}, "sites": [["Si", "8a", 0.125, 0.125, 0.125]], "relaxed_in": "PBE", "starting_structure": "a measured one from the Crystallography Open Database"}, "values": {"lowest_optical_vibration_at_Γ_in_cm⁻¹": 503, "highest_vibration_at_Γ_without_the_longitudinal_shift_in_cm⁻¹": 503}, "notes_on_the_results": {"notes": ["Optical vibrations at Γ in cm⁻¹: 503 (×3).", "The root mean square of all the frequencies at Γ, with the three acoustic ones as zero, is 356 cm⁻¹."]}, "run_times": {"this_calculation": ["Our DFT code, PBE DFPT Γ-point phonons with their ground state (2 atoms, 7×7×7 k-mesh): 1 s on 4 vCPUs (Intel Xeon)."]}}